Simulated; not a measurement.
{"formula": "Mg2TaPd3Sb3", "space_group": "Cc", "property": "Bader charges", "method": {"name": "r²SCAN, with Bader's analysis of the density", "program": "our DFT code", "known_error": "In our tests on over 100 crystals, our DFT code's and VASP's mean charges of an element differed by 0.01 e in the median, and by about 0.3 e at most, in perchlorates, where our DFT code's match a calculation with all the electrons."}, "notes": ["Sites are numbered by element in the order of the structure's list, and are given only where an element's atoms differ by 0.05 e or more.", "A Bader charge is not an oxidation state: in a salt it's usually smaller, and in an alloy it also counts how the atoms share the space.", "Our own script averages the atoms' charges, and gives any maximum of the density on a bond between two like atoms of a non-metal or metalloid to those atoms.", "The values leave out spin–orbit coupling."], "caution": "The crystal's structure or ground state is in some doubt; see the notes after the results.", "structure": {"cell": {"a": 7.692, "b": 13.285, "c": 7.682, "beta": 109.58}, "sites": [["Mg", "4a", 0, 0.0835, 0], ["Mg", "4a", 0.0048, 0.2506, 0.5002], ["Ta", "4a", 0.0048, 0.4165, 0.0011], ["Pd", "4a", 0.3655, 0.4162, 0.1222], ["Pd", "4a", 0.3832, 0.2429, 0.6227], ["Pd", "4a", 0.3877, 0.076, 0.1342], ["Sb", "4a", 0.2469, 0.0834, 0.7545], ["Sb", "4a", 0.2554, 0.2466, 0.2496], ["Sb", "4a", 0.257, 0.4133, 0.7482]], "relaxed_in": "r²SCAN", "starting_structure": "a calculated one from the Open Quantum Materials Database"}, "values": {"mean_charges_e": {"Mg": 1.63, "Ta": 1.45, "Pd": -1.21, "Sb": -0.36}, "charges_of_unlike_sites_e": {"Pd1": -1.23, "Pd2": -1.23, "Pd3": -1.17}, "mean_basin_volumes_Å3": {"Mg": 6.2, "Ta": 16.4, "Pd": 23.4, "Sb": 28.6}}, "ground_state": {"method": "r²SCAN", "program": "our DFT code", "energy_above_hull_meV_per_atom": 0, "magnetic_order": "none"}, "notes_on_the_results": {"notes": ["The remaining notes are on the crystal's structure and ground state.", "Without spin–orbit coupling, a narrow gap in r²SCAN of a compound of Sb, Te, Hg or Tl can be too wide as well as too narrow."]}, "run_times": {"this_property": ["Our DFT code, r²SCAN single point with Bader charges (18 atoms, 96 k-points): 28 s on 16 vCPUs (AMD EPYC)."]}}